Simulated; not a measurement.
{"formula": "In2Sn3S7", "space_group": "P2_1/m", "property": "large polarons", "method": {"name": "r²SCAN, by Fröhlich's model and Feynman's solution of it, from the band masses, the Born charges and the vibrations at Γ", "program": "dft", "known_error": "In our tests on six simple semiconductors and halides, the electrons' coupling lay within 20% of the value that follows from measurements in five (listed by Devreese, arXiv:cond-mat/0004497) and was half of it in CuCl (whose measured phonon we took from memory), and holes, edges of d or f bands and compounds of Pb, Bi or Po weren't tested."}, "notes": ["Spin–orbit coupling is left out. Where an edge is made of the levels of In or Sn, other than s levels, it can change that carrier's mass severalfold, and the other values change with the mass.", "Masses are in electron masses, at the polar phonons' energy from each band edge, and α is the Fröhlich coupling. The model leaves out short-range forces, which can trap a carrier whatever its α.", "Here k is in the reciprocal vectors of the cell that is given."], "caution": "Some of these results are doubtful; see the notes after them.", "values": {"electron_frohlich_coupling": null, "electron_polaron_binding_meV": null, "electron_polaron_mass_m_e": null, "hole_frohlich_coupling": null, "hole_polaron_binding_meV": null, "hole_polaron_mass_m_e": null, "mean_longitudinal_polar_phonon_meV": null}, "structure": {"cell": {"a": 11.529, "b": 3.791, "c": 13.237, "beta": 105.67}, "sites": [["In", "2e", 0.0193, 0.25, 0.1247], ["In", "2e", 0.9717, 0.25, 0.6095], ["Sn", "2e", 0.302, 0.25, -0.0152], ["Sn", "2e", 0.3414, 0.25, 0.7202], ["Sn", "2e", 0.3894, 0.25, 0.389], ["S", "2e", 0.1053, 0.25, 0.8191], ["S", "2e", 0.1555, 0.25, 0.3275], ["S", "2e", 0.5892, 0.25, 0.734], ["S", "2e", 0.6037, 0.25, 0.1266], ["S", "2e", 0.6195, 0.25, 0.475], ["S", "2e", 0.8603, 0.25, 0.9394], ["S", "2e", 0.8833, 0.25, 0.4104]], "relaxed_in": "r²SCAN", "starting_structure": "a calculated one from the Materials Project"}, "ground_state": {"method": "r²SCAN", "program": "dft", "energy_above_hull_meV_per_atom": 41, "magnetic_order": "none"}, "notes_on_the_results": {"notes": ["A polar vibration is so soft that the coupling depends on small errors in the forces. The lowest polar one lies at 28 cm⁻¹, and its kinetic energy is 68% Sn, 20% In and 12% S. Adding (2.5 meV)² to the square of each vibration's energy changes the coupling by more than our limit of 8%.", "ε∞ is 10.08 and ε₀ is 61.1, and 1/ε∞ − 1/ε₀, as a mean over directions, is 0.0808. The longitudinal polar modes that screen most lie between 6 and 37 meV. One mean stands for them only roughly. Of all this, only ε∞ counts as a value.", "Electrons, at a point near k = (0, 0.47, 0.5): the conductivity mass is 0.58, and α uses ⟨√m⟩² = 0.66. Summed over the polar modes, α is 1.76, and with a mean phonon of 22 meV the length √(ħ/2mω) is 16.2 Å. The polaron is bound by 39.4 meV, and its mass is 0.85. With the band's anisotropy, the coupling is taken to add to the polaron's mass as α = 1.95 would in a round band. By direction and band, the masses run from about 0.34 to 1.4 or more, so one mass stands for them only roughly. None of these numbers for the electrons counts as a value, since they rest on that soft vibration, and since in r²SCAN another valley at a point near k = (0.01, 0, 0.06), or a flat stretch of the band, lies within 0.05 eV of their edge, and the model leaves that out.", "Holes, at a point near k = (0.21, 0, −0.17): the conductivity mass is 0.76, and α uses ⟨√m⟩² = 0.81. Summed over the polar modes, α is 1.94, and with a mean phonon of 22 meV the length √(ħ/2mω) is 14.8 Å. The polaron is bound by 43.3 meV, and its mass is 1.1. By direction and band, the masses run from about 0.49 to 1.5 or more, so one mass stands for them only roughly. None of these numbers for the holes counts as a value, since they rest on that soft vibration.", "With so narrow a calculated gap, ε∞ and a light band's mass can be far off, and the polarons' values with them.", "The remaining notes are on the crystal's structure and ground state.", "At its size, the gap in r²SCAN is typically 20 to 40% too narrow, by our tests, and can be under half the real one."]}, "run_times": {"this_property": ["r²SCAN DFPT Γ-point phonons, permittivity and Born charges with their ground state (24 atoms, 72 k-points, further k-points of its own for the field's response): 3.8 min on 16 vCPUs (AMD EPYC).", "r²SCAN DFPT Γ-point phonons with their ground state (24 atoms, 288 k-points): 16 min on 16 vCPUs (Intel Xeon).", "r²SCAN single point with band energies, 5 runs (24 atoms, 42 k-points): from 9 s (bands at 15 k-points) to 36 s (bands at 196 k-points) on 16 vCPUs, summing to 2.0 min.", "Together these used 5.8 vCPU-hours."]}}